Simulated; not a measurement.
{"formula": "C12H8CoN8", "space_group": "P-1", "property": "band gap and magnetic moments under pressure", "method": {"name": "r²SCAN+rVV10, from cells of slightly less and more volume with the shape and atoms relaxed, at 0 K", "program": "dft", "known_error": "In our tests of r²SCAN on nine mostly stiff crystals without moments, the gap's dE/d ln V was on average 1.0 eV from the measured one and its dE/dP 7 meV per GPa, though a soft crystal's error per GPa can be many times that, and those tests say nothing of a magnet's slopes."}, "notes": ["Its molecules, chains or layers are only weakly bound to one another, so the modulus, and any slope per GPa, is rough.", "The remaining notes are on the crystal's structure and ground state.", "r²SCAN makes azides too stable beside N₂. So an azide can seem stable though the real one would release energy by giving off N₂.", "Without a U, the gap in r²SCAN+rVV10 of a compound with moments on an open d shell can be several times too narrow.", "r²SCAN+rVV10 can choose the wrong magnetic order, or give one to a crystal that really has none."], "caution": "Some of these results are doubtful; see the notes after them.", "structure": {"cell": {"a": 6.747, "b": 9.889, "c": 10.356, "alpha": 110.93, "beta": 102.63, "gamma": 104.68}, "sites": [["Co", "2i", 0.0885, 0.3822, 0.3946], ["C", "2i", -0.0072, 0.2959, 0.0636], ["C", "2i", 0.097, 0.8055, 0.0869], ["C", "2i", 0.1647, 0.8989, 0.8774], ["C", "2i", 0.1568, 0.866, 0.5201], ["C", "2i", 0.2029, 0.9426, 0.7654], ["C", "2i", 0.2202, 0.9588, 0.1317], ["C", "2i", 0.2581, 0.01, 0.0259], ["C", "2i", 0.2785, 0.017, 0.5474], ["C", "2i", 0.3275, 0.098, 0.8035], ["C", "2i", 0.3632, 0.1337, 0.6887], ["C", "2i", 0.383, 0.1666, 0.0614], ["C", "2i", 0.4141, 0.2093, 0.9539], ["N", "2i", 0.0387, 0.7492, 0.8339], ["N", "2i", 0.1179, 0.8293, 0.6257], ["N", "2i", 0.1548, 0.5125, 0.6176], ["N", "2i", 0.2, 0.4747, 0.7147], ["N", "2i", 0.2414, 0.4394, 0.8093], ["N", "2i", 0.3049, 0.5656, 0.3788], ["N", "2i", 0.3473, 0.2974, 0.4392], ["N", "2i", 0.4794, 0.6323, 0.4699], ["H", "2i", 0.0618, 0.7608, 0.1641], ["H", "2i", 0.0969, 0.416, 0.1028], ["H", "2i", 0.0892, 0.7727, 0.4098], ["H", "2i", 0.2878, 0.0426, 0.2466], ["H", "2i", 0.3026, 0.0412, 0.4569], ["H", "2i", 0.4502, 0.2508, 0.1762], ["H", "2i", 0.458, 0.2518, 0.7135], ["H", "2i", 0.5058, 0.3288, 0.9811]], "relaxed_in": "r²SCAN+rVV10", "starting_structure": "a measured one from the Crystallography Open Database"}, "values": {"gap_slope_with_pressure_meV_per_GPa": -34.1, "gap_slope_with_log_volume_eV": 0.53, "least_direct_gap_slope_with_log_volume_eV": 0.56, "log_moment_slope_with_log_volume": -0.01, "hydrostatic_bulk_modulus_GPa": 15.5}, "ground_state": {"method": "r²SCAN+rVV10", "program": "dft", "energy_above_hull_meV_per_atom": 274, "band_gap_eV": 1.4, "magnetic_order": "antiferromagnetic"}, "notes_on_the_results": {"notes": ["With 2% less and more volume (steps of 0.02 in ln V), and the shape and atoms relaxed, in the same magnetic order, the pressure changes by +0.34 and −0.28 GPa, which is a bulk modulus of 15.5 GPa. Each 1% of volume changes a by 0.45%, b by 0.34% and c by 0.39%, and the angles too.", "The r²SCAN+rVV10 gap changes by −11 meV when squeezed and by +10 meV when stretched, so dE/d ln V is 0.53 eV and dE/dP is −34.1 meV per GPa.", "The least direct gap changes by −12 meV when squeezed and by +11 meV when stretched, so its dE/d ln V is 0.56 eV and its dE/dP is −36.2 meV per GPa.", "The integral of the spin density's size, which is 0.11 μB per atom, changes by +0.02% when squeezed and by −0.02% when stretched, so d ln m/d ln V is −0.01.", "A slope of under 1 eV in the volume is within the method's error, so even its sign is unsure.", "The remaining notes are on the crystal's structure and ground state.", "Its volume ends 6% smaller than in the measured structure from which it began. The calculation leaves out thermal and zero-point expansion."]}, "run_times": {"this_property": ["r²SCAN+rVV10 relaxation in a fixed cell, 11 runs (116 atoms, 48 k-points, spin-polarised): from 4.0 min (1 step) to 18 min (9 steps) on 16 vCPUs (AMD EPYC), summing to 2.0 h.", "r²SCAN+rVV10 single point with band energies, 3 runs (116 atoms, 48 k-points, bands at 36 k-points, spin-polarised): 2.1 to 4.1 min each on 16 vCPUs (AMD EPYC), summing to 9.6 min.", "Together these used 35 vCPU-hours."]}}